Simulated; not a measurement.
{"conductor": "Al3Sc (L12)", "boundary": "Σ3 (112)[1-10] symmetric tilt boundary", "disorientation_deg": 60.0, "guest": "Al in place of Sc", "series": ["The resistance that guests add to the Σ3 (112)[1-10] symmetric tilt boundary of Al3Sc (L12)", "The resistance that Al adds to conductors' grain boundaries"], "method": "Landauer transmission at zero bias between two semi-infinite perfect crystals, from plane-wave PAW DFT in our DFT code, in r²SCAN, PBEsol and LAK (the meta-GGA of Lebeda, Aschebrock and Kümmel), all on one structure. The junction's potential comes from a slab of 236 atoms, with about 15 Å or more of each crystal, k-points that span 38 Å or more, a Gaussian smearing of 0.1 eV and no search for lower electronic states. Each crystal's potential comes from a bulk run of its own. The plane waves fade out smoothly around 330 eV in r²SCAN, 300 eV in PBEsol and 570 eV in LAK. The conductance per area, G, is averaged over the electrons' energies at 300 K, with the atoms at rest, and is summed over 514 inequivalent k-points in r²SCAN, which the program refined. With G₁ and G₂ the perfect crystals' ballistic conductances, the specific resistance is 1/G − (1/G₁ + 1/G₂)/2, a formula that takes the arriving electrons' directions to be randomised. 1 fΩ m² is 10⁻¹⁵ Ω m². Those sizes and methods are of the cell with 1.22 guests per nm². The clean boundary has the same cutoffs, in its own repeat.", "structure_found_by": "The clean boundary is flat, ordered and at 0 K. 9,263 trials on interatomic potentials, ranked by the learned potential PET-MAD, proposed its forms, at the crystal's own composition. r²SCAN relaxed the best in a periodic bicrystal, whose boundaries are about 13 Å apart, and this is the lowest that ended soundly, or the simplest that ties with it. It was then set between two perfect crystals at r²SCAN's lattice, which were held at the offset of that bicrystal's grains, and r²SCAN relaxed the 19 Å between them again, in a slab with about 7 Å or more of each. At 0.61 guests per nm², a learned potential proposed the guest's sites, r²SCAN relaxed 6 of them, and the lowest sound one was taken. Each denser cell starts from that site in a smaller repeat, with no new search, so it needn't be the lowest form at its coverage, and whether it would form wasn't calculated. Every cell was relaxed as a bicrystal with guests at one of its two boundaries, whose grains could part and slide, and then between perfect crystals as the clean one was. The guests are an ordered array, and not a random one. The dilute guest had no moment over 0.1 μB, so no cell has spin.", "tests": "On 15 ordered grain boundaries in 11 conductors, 25 Å of each crystal in the slab changed the resistance by at most 0.5%. Relaxing a region about 10 Å thicker around each of those boundaries changed its resistance by at most 2%. As a second code, SIESTA with TBtrans repeated 200 of our smaller ordered boundaries in PBEsol, on the same structures and by the same formula. Of those, 95 had a guest, and 183 were drawn at random. It gave no result on 2 more. Our DFT code's whole resistance differed from SIESTA's by a median 1.3%, and by at most 20%. In seven null tests, in which the guest was the host's own atom in a shaken supercell, the resistance came within 1.5% of the clean boundary's, and our margin for a real change is twice that. Without the refined run, what the guests add in the main method moved by a median 0.2% of the clean boundary's resistance, and by at most 3%, in 51 cells of 19 cases. A null test at copper's coherent twin was then 3.6% off, so without that run the margin is 7% at a boundary that reflects under a tenth.", "lab_check": "We found no usable measurement of what a known amount of an impurity adds to a boundary's resistance. On elemental metals' clean boundaries this method missed its lab check, as in earlier studies, since real polycrystals resisted up to several times as much.", "the_dilute_site": {"about": "In r²SCAN, PBEsol and RPBE, on r²SCAN's structures, scaled to each method's lattice, at a fixed length and at 0 K. A negative energy favours the boundary over the guest's lowest such site in the bulk. In 20 tests, twice the area moved such an energy by about 0.04 eV on average (3 to 6% of the mean size), and by 0.2 eV at most. The lab check above isn't of these energies.", "sort": "in place of Sc", "distance_from_the_boundary's_plane_A": 0.84, "segregation_energy_eV": {"r²SCAN": -1.72, "PBEsol": -1.68, "RPBE": -1.47}}, "by_coverage": [{"guests_per_nm2": 0.61, "guests'_spacing_along_their_rows_and_between_those_A": [13.6, 12.1], "doubts": ["Some of these results are doubtful; see the notes after them."], "results": {"r²SCAN": {"specific_resistance_fOhm_m2": 1.82, "conductance_per_fOhm_m2": 0.2776, "perfect_crystal's_ballistic_conductance_per_fOhm_m2": 0.562, "percent_of_channels_reflected": 50.6, "program's_estimate_of_the_k_sum's_error_in_the_conductance_percent": 0.6}, "PBEsol": {"specific_resistance_fOhm_m2": 1.79, "conductance_per_fOhm_m2": 0.2804, "perfect_crystal's_ballistic_conductance_per_fOhm_m2": 0.564, "percent_of_channels_reflected": 50.3, "program's_estimate_of_the_k_sum's_error_in_the_conductance_percent": 0.7}, "LAK": {"specific_resistance_fOhm_m2": 1.82, "conductance_per_fOhm_m2": 0.2775, "perfect_crystal's_ballistic_conductance_per_fOhm_m2": 0.561, "percent_of_channels_reflected": 50.6, "program's_estimate_of_the_k_sum's_error_in_the_conductance_percent": 0.6}}, "clean_boundary's_specific_resistance_fOhm_m2": {"r²SCAN": 1.78, "PBEsol": 1.74, "LAK": 1.77}, "added_resistance_fOhm_m2": {"r²SCAN": 0.05, "PBEsol": 0.06, "LAK": 0.05}, "added_as_percent_of_the_clean": {"r²SCAN": 3, "PBEsol": 3, "LAK": 3}, "agreement": "The change is within our margin of 3% in some of the methods.", "in_r²SCAN": {"guest's_neighbours_within_1.25_times_its_shortest_bonds_A": {"Al": [2.84, 2.84, 2.9, 2.9, 2.98, 2.98, 3.02, 3.02, 3.44, 3.44], "Sc": [2.89, 2.89, 3.09]}, "widening_over_the_clean_boundary_A": 0.0, "grains'_slide_from_the_start_A": 0.09, "largest_change_in_a_distance_under_3.5_A_from_the_start_A": 0.05, "guest's_Bader_charge_e": -0.21}, "notes_on_the_results": {"doubts": ["In r²SCAN and PBEsol and LAK this cell or the clean one lacks the second, refined self-consistent run, so their difference is less sure.", "In the transmission's longer slab r²SCAN leaves a force of 0.11 eV/Å on a relaxed atom."]}}, {"guests_per_nm2": 1.22, "guests'_spacing_along_their_rows_and_between_those_A": [7.1, 11.6], "doubts": ["Some of these results are doubtful; see the notes after them."], "results": {"r²SCAN": {"specific_resistance_fOhm_m2": 1.8, "conductance_per_fOhm_m2": 0.2795, "perfect_crystal's_ballistic_conductance_per_fOhm_m2": 0.562, "percent_of_channels_reflected": 50.3, "program's_estimate_of_the_k_sum's_error_in_the_conductance_percent": 0.7}, "PBEsol": {"specific_resistance_fOhm_m2": 1.78, "conductance_per_fOhm_m2": 0.2812, "perfect_crystal's_ballistic_conductance_per_fOhm_m2": 0.564, "percent_of_channels_reflected": 50.2, "program's_estimate_of_the_k_sum's_error_in_the_conductance_percent": 0.7}, "LAK": {"specific_resistance_fOhm_m2": 1.8, "conductance_per_fOhm_m2": 0.2792, "perfect_crystal's_ballistic_conductance_per_fOhm_m2": 0.561, "percent_of_channels_reflected": 50.3, "program's_estimate_of_the_k_sum's_error_in_the_conductance_percent": 0.7}}, "clean_boundary's_specific_resistance_fOhm_m2": {"r²SCAN": 1.78, "PBEsol": 1.74, "LAK": 1.77}, "added_resistance_fOhm_m2": {"r²SCAN": 0.02, "PBEsol": 0.05, "LAK": 0.03}, "added_as_percent_of_the_clean": {"r²SCAN": 1, "PBEsol": 3, "LAK": 1}, "agreement": "The change is within our margin of 3% in every method.", "in_r²SCAN": {"guest's_neighbours_within_1.25_times_its_shortest_bonds_A": {"Al": [2.86, 2.86, 2.92, 2.92, 2.93, 2.93, 3.01, 3.01, 3.43, 3.43], "Sc": [2.89, 2.89, 3.07]}, "widening_over_the_clean_boundary_A": -0.01, "grains'_slide_from_the_start_A": 0.29, "largest_change_in_a_distance_under_3.5_A_from_the_start_A": 0.28, "guest's_Bader_charge_e": -0.2}, "notes_on_the_results": {"doubts": ["In r²SCAN and PBEsol and LAK this cell or the clean one lacks the second, refined self-consistent run, so their difference is less sure.", "In the transmission's longer slab r²SCAN leaves a force of 0.10 eV/Å on a relaxed atom."]}}], "the_boundary": {"about": "In r²SCAN, for the clean boundary in the periodic bicrystal. A bond joins unlike atoms within 3.61 Å. An atom is disturbed if its neighbours lie, as a root mean square, over a tenth of the shortest bond from their places in either grain.", "lattice_constants_A": [4.087, 4.087, 4.087], "energy_J_m2": 0.94, "excess_volume_A3_per_A2": 0.29, "repeat's_area_A2": 81.8, "the_boundary's_plane_is": "no mirror or glide plane", "disturbed_atoms_per_nm2": 31.8, "net_bonds_missing_per_nm2": 4.9, "shortest_distances_A": {"bicrystal": {"Al–Al": 2.67, "Al–Sc": 2.76, "Sc–Sc": 3.05}, "bulk": {"Al–Al": 2.89, "Al–Sc": 2.89, "Sc–Sc": 4.09}}}, "structure_at_1.22_guests_per_nm2": {"guest's_place_among_the_atoms_between_counted_from_0": 49, "repeat_in_the_plane_A": [[11.5587, 0.0, 0.0], [0.0, 7.0782, 0.0]], "lower_crystal": {"fills_the_heights_below_A": 3.112, "vectors_A": [[5.7793, 0.0, 0.0], [0.0, 7.0782, 0.0], [-2.8897, 2.3594, 1.6684]], "atoms_A": [["Sc", 5.78, 2.248, 6.032], ["Al", 4.335, 2.248, 8.534], ["Al", 7.224, 2.248, 8.534], ["Al", 5.78, 4.607, 7.7]]}, "atoms_between_A": [["Al", 1.45, 2.251, 3.524], ["Al", 4.329, 2.251, 3.524], ["Al", 7.23, 2.251, 3.524], ["Al", 10.109, 2.251, 3.524], ["Al", 0.0, 6.952, 4.37], ["Al", 5.78, 6.952, 4.37], ["Sc", 8.669, 6.959, 4.358], ["Sc", 2.89, 6.959, 4.358], ["Al", 10.116, 4.608, 5.216], ["Al", 1.443, 4.608, 5.216], ["Al", 4.337, 4.608, 5.216], ["Al", 7.222, 4.608, 5.216], ["Al", 8.669, 2.251, 6.007], ["Al", 2.89, 2.251, 6.007], ["Sc", 5.78, 2.239, 6.013], ["Sc", 0.0, 2.239, 6.013], ["Al", 10.109, 6.942, 6.872], ["Al", 1.451, 6.942, 6.872], ["Al", 4.329, 6.942, 6.872], ["Al", 7.23, 6.942, 6.872], ["Al", 0.0, 4.597, 7.748], ["Al", 5.78, 4.597, 7.748], ["Sc", 2.89, 4.601, 7.794], ["Sc", 8.669, 4.6, 7.794], ["Al", 10.113, 2.217, 8.454], ["Al", 1.447, 2.217, 8.454], ["Al", 7.226, 2.217, 8.454], ["Al", 4.333, 2.217, 8.454], ["Sc", 0.0, 6.966, 9.366], ["Sc", 5.78, 6.966, 9.366], ["Al", 8.669, 6.941, 9.409], ["Al", 2.89, 6.941, 9.409], ["Al", 10.11, 4.715, 10.562], ["Al", 1.45, 4.715, 10.563], ["Al", 4.331, 4.714, 10.561], ["Al", 7.229, 4.715, 10.562], ["Sc", 8.669, 2.297, 10.797], ["Sc", 2.89, 2.297, 10.797], ["Al", 5.779, 2.295, 10.864], ["Al", 0.0, 2.295, 10.864], ["Al", 10.085, 0.015, 11.926], ["Al", 1.474, 0.016, 11.926], ["Al", 4.306, 0.015, 11.925], ["Al", 7.253, 0.015, 11.925], ["Al", 7.186, 2.714, 13.089], ["Al", 4.373, 2.714, 13.089], ["Al", 10.152, 2.714, 13.089], ["Al", 1.406, 2.714, 13.089], ["Al", 5.779, 5.21, 13.626], ["Al", 0.0, 5.21, 13.626], ["Sc", 8.669, 5.108, 13.689], ["Sc", 2.89, 5.108, 13.69], ["Al", 10.149, 0.396, 14.65], ["Al", 1.409, 0.396, 14.65], ["Al", 4.37, 0.396, 14.65], ["Al", 7.188, 0.396, 14.65], ["Al", 2.89, 2.782, 15.492], ["Al", 8.669, 2.782, 15.492], ["Sc", 5.779, 2.794, 15.521], ["Sc", 0.0, 2.794, 15.521], ["Al", 10.121, 5.152, 16.266], ["Al", 1.437, 5.152, 16.266], ["Al", 4.342, 5.152, 16.266], ["Al", 7.217, 5.152, 16.266], ["Al", 5.779, 0.391, 17.135], ["Sc", 8.669, 0.4, 17.148], ["Sc", 2.89, 0.4, 17.148], ["Al", 0.0, 0.391, 17.135], ["Al", 4.332, 2.762, 17.983], ["Al", 7.227, 2.762, 17.983], ["Al", 10.111, 2.762, 17.983], ["Al", 1.447, 2.762, 17.983], ["Al", 2.89, 5.117, 18.795], ["Al", 8.669, 5.117, 18.795], ["Sc", 0.0, 5.12, 18.792], ["Sc", 5.779, 5.12, 18.792], ["Al", 4.336, 0.393, 19.648], ["Al", 1.444, 0.393, 19.648], ["Al", 10.115, 0.393, 19.648], ["Al", 7.223, 0.393, 19.648], ["Al", 5.779, 2.761, 20.485], ["Al", 0.0, 2.761, 20.485], ["Sc", 8.669, 2.756, 20.476], ["Sc", 2.89, 2.756, 20.476], ["Al", 7.228, 5.122, 21.313], ["Al", 4.33, 5.122, 21.313], ["Al", 1.449, 5.122, 21.313], ["Al", 10.109, 5.122, 21.313], ["Al", 8.669, 0.401, 22.152], ["Al", 2.89, 0.401, 22.152], ["Sc", 0.0, 0.401, 22.146], ["Sc", 5.779, 0.401, 22.146]], "upper_crystal": {"fills_the_heights_above_A": 22.573, "vectors_A": [[-5.7793, 0.0, 0.0], [0.0, -7.0782, 0.0], [2.8897, -2.3594, 1.6684]], "atoms_A": [["Sc", 5.779, 5.127, 18.819], ["Al", 7.224, 5.127, 21.321], ["Al", 4.334, 5.127, 21.321], ["Al", 5.779, 2.767, 20.487]]}}, "run_times": ["r²SCAN relaxation between two leads, in our DFT code (156 atoms): 12 s on one H200.", "r²SCAN relaxation of a bicrystal and its third vector, in our DFT code, 4 runs (120 to 240 atoms): 41 to 251 s each on 32 vCPUs (AMD EPYC 9755, Intel Xeon).", "r²SCAN relaxation between two leads, in our DFT code, 2 runs (156 to 312 atoms): 167 to 241 s each on 32 vCPUs (AMD EPYC, Intel Xeon).", "r²SCAN transmission in our DFT code (472 atoms): 421 s on one H100.", "PBEsol transmission in our DFT code (472 atoms): 395 s on one H100.", "LAK transmission in our DFT code (472 atoms): 4,047 s on one H100.", "r²SCAN transmission in our DFT code, 2 runs (236 atoms): 1,796 to 4,359 s each on 32 vCPUs (AMD EPYC 9755, Intel Xeon).", "PBEsol transmission in our DFT code, 2 runs (236 atoms): 2,206 to 3,949 s each on 32 vCPUs (AMD EPYC 9755, Intel Xeon).", "LAK transmission in our DFT code, 2 runs (236 atoms): 2,764 to 19,330 s each on 32 vCPUs (AMD EPYC)."]}